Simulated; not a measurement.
{"formula": "YbRuB4", "space_group": "Pbam", "property": "Mössbauer parameters", "of": {"nucleus": "99Ru"}, "method": {"name": "r²SCAN", "program": "dft", "known_error": "In our tests its isomer shifts missed 11 measured ones by 0.06 mm/s on average, of a range of 1.9."}, "notes": ["The parameters are for atoms at rest. Velocities are for the γ ray of 89.4 keV. The coupling is eQVzz, for the excited level's tabulated quadrupole moment Q of +231 mb (Stone, IAEA, INDC(NDS)-0833, 2021).", "The hyperfine field rests on the calculated magnetic order, leaves out its orbital and dipolar parts, which can be as large, and isn't given as a value. In our tests on two oxides, with parallel spins, it was 0.9 and 2.9 times the measured one.", "The isomer shift is against Ru metal, from the density at the nucleus by a straight line that is fitted to the measured shifts of 11 sites. Four of those are complex ions, which we calculated in salts of our own choice. We haven't compared this nucleus's calculated couplings with measured ones.", "Spin–orbit coupling is left out, which can move the gradients at and beside Yb. In our tests it moved some heavy elements' by next to nothing, and Bi's in Bi₂Se₃ by over half.", "The gradients are those of the magnetic state, whose order, uneven filling of the orbitals or slight distortion can give a site a gradient or an asymmetry that the structure's symmetry forbids.", "The remaining notes are on the crystal's structure and ground state.", "r²SCAN binds trivalent Yb too weakly, by about 0.6 eV for each Yb atom beyond its usual error, and divalent YbCl₂ by 0.4, in our tests against measurement. It also puts Yb's filled 4f levels too high, which narrows the gap of a compound of divalent Yb or closes it."], "caution": "The crystal's structure or ground state is in some doubt; see the notes after the results.", "values": {"sites": {"Ru": {"isomer_shift_mm_per_s": -0.18, "quadrupole_coupling_mm_per_s": 0.31, "Vzz_1e21_V_per_m2": 4.0, "asymmetry": 0.31, "Vzz_axis": "along c", "contact_hyperfine_field_T": null}}}, "structure": {"cell": {"a": 5.927, "b": 11.467, "c": 3.493}, "sites": [["Yb", "4g", 0.1292, 0.1498, 0], ["Ru", "4g", 0.1379, 0.4099, 0], ["B", "4h", 0.0245, 0.6925, 0.5], ["B", "4h", 0.1133, 0.5474, 0.5], ["B", "4h", 0.135, 0.9696, 0.5], ["B", "4h", 0.2114, 0.8142, 0.5]], "relaxed_in": "r²SCAN", "starting_structure": "a calculated one from the Open Quantum Materials Database"}, "ground_state": {"method": "r²SCAN", "program": "dft", "energy_above_hull_meV_per_atom": 0, "magnetic_order": "antiferromagnetic"}, "notes_on_the_results": {"notes": ["At Ru the calculation gives a contact hyperfine field of size 2.2 T.", "By Löwdin's projections, Ru's d orbitals hold 7.02 electrons, and dxy + dx²−y² − (dxz + dyz)/2 − dz² is +0.21, with z along the axis of Vzz. These counts move charge from anions to cations, so they compare only between sites with like neighbours, and to about 0.03 electron. A positive imbalance makes Vzz more positive, but uneven p orbitals, which aren't counted, often outweigh it.", "The remaining notes are on the crystal's structure and ground state.", "DFT often gives a metal weak moments that the real one lacks, so this one's may not be real.", "Spin–orbit coupling takes the ground state's density of states at the Fermi level from 0.48 to 0.66 per eV per atom. So large a change may come from a sharp peak, and is then unreliable."]}, "run_times": {"this_property": ["r²SCAN single point with electric field gradients, 2 runs (48 atoms, spin-polarised): 2.3 min (108 k-points) and 3.8 min (224 k-points) on 16 vCPUs (AMD EPYC).", "r²SCAN single point (48 atoms, 180 k-points, spin-polarised): 3.3 min on 16 vCPUs (AMD EPYC).", "Together these used 2.5 vCPU-hours."]}}